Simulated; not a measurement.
{"formula": "Ti2ReOs", "space_group": "Fm-3m", "property": "optical response and colour of a metal", "method": {"name": "r²SCAN", "program": "dft", "known_error": "In our tests on 21 metals, its reflectance near 633 nm missed the measured one by 4 percentage points in the median, but by 19 to 28 in copper, TiN and AuAl₂, and in an earlier test by 38 in VN."}, "notes": ["The spectrum is that of independent particles, without local fields or spin–orbit coupling. The free electrons' damping isn't calculated, but taken as 0.1 eV. The transitions between bands are smeared by 0.1 eV, and their lifetimes, which would smooth peaks and dips, are left out.", "A reflectance is a flat surface's at normal incidence, and the colour is that of its mirror reflection in daylight. They and ε are means over polarisations. The film is free-standing and has that mean ε, and the sunlight is AM1.5G. The sphere is far smaller than the wavelength, and a value for a range is a mean over photon energy. The dip is the lowest clear local minimum from 390 to 750 nm, and its place is only rough.", "The lowest plasmon is taken as the first energy at which ε₁ rises through zero with an ε₂ under 2, or under 5 if that zero is sharp. The strongest peak of energy loss can lie far higher. Over 8 eV ε₁ often grazes zero, so the plasmon can be many eV wide, and another zero could have counted. Its energy hasn't been tested against measurement."], "values": {"unscreened_plasma_energy_of_free_electrons_eV": 6.53, "lowest_plasmon_eV": 12.66, "interband_onset_eV": null, "reflectance_percent": {"450 nm": 50, "550 nm": 53, "633 nm": 54, "650 nm": 53}, "permittivity_at_633_nm": {"ε1": 15, "ε2": 27}, "dip_in_reflectance": {"wavelength_nm": 470, "reflectance_percent": 50}, "interband_ε2": {"0.5 eV": 7.2, "0.75 eV": 12, "1 eV": 26, "1.25 eV": 18, "1.5 eV": 10, "2 eV": 27, "3 eV": 25, "5 eV": 15}, "colour_CIELAB": {"L*": 78, "a*": 1, "b*": 2, "C*": 3}, "sunlight_absorbed_by_an_opaque_piece_percent": 43, "daylight_through_a_10_nm_film_percent": 17, "absorption_of_a_small_sphere_in_water_um2_per_um3": {"400 to 700 nm": 8.0, "700 to 1350 nm": 6.1}, "mean_interband_ε2_from_800_to_2500_nm": 16}, "structure": {"cell": {"a": 6.182}, "sites": [["Ti", "8c", 0.25, 0.25, 0.25], ["Re", "4a", 0, 0, 0], ["Os", "4b", 0.5, 0.5, 0.5]], "relaxed_in": "r²SCAN", "starting_structure": "a calculated one from the Materials Project"}, "ground_state": {"method": "r²SCAN", "program": "dft", "energy_above_hull_meV_per_atom": 22, "magnetic_order": "none"}, "notes_on_the_results": {"notes": ["The mean ε₁ first rises through zero at 1.41 eV, but with an ε₂ of 11 that is too damped to count as a plasmon. The lowest zero that is sharp, or has little loss, is the plasmon at 12.66 eV.", "Up to 8 eV, the mean ε₂ of the transitions between bands has local peaks of 29 at 1.1 eV, 27 at 2.0 eV and 31 at 3.5 eV. It is already over 1 at 0.3 eV, the lowest energy that is looked at, so no onset is given. A clear window, in which it stays under 1 just above the plasmon, is looked for only where the plasmon lies under 5 eV.", "Between 0.5 and 5 eV, a small sphere of it in water absorbs with its most prominent peak at 1.40 eV, where its cross-section for each volume is 13 μm² per μm³ and ε is −1.2 + 11i. By 5 eV that cross-section has risen further, to 32. The sphere's plasmon needs ε₁ near −3.5 and a small ε₂."]}, "run_times": {"this_property": ["r²SCAN single point with independent-particle optics (4 atoms, 1,024 k-points, 67 bands, k·p interpolation between the k-points): 21 s on 4 vCPUs (AMD EPYC)."]}}